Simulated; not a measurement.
{"formula": "NaRu2(P2O7)2", "space_group": "P-1", "property": "band gap", "method": {"name": "HSE06, without phonons or spin–orbit coupling", "program": "dft", "known_error": "In our tests HSE06 and r²SCAN disagreed on which magnets are half-metals, as on Co₂MnSi and Co₂FeSi, and we have no test of one spin's gap against measurement."}, "notes": ["HSE06 exaggerates a metal's splitting of the spins, and can make a half-metal of one that really has no such gap, or no moments.", "The calculation keeps the crystal's symmetry, so it could miss a gap that needs orbitals or charges to order, or atoms to pair.", "Spin–orbit coupling, which is left out, can open a gap in a partly filled 4d or 5d shell.", "The remaining notes are on the crystal's structure and ground state.", "Without a U, r²SCAN can turn an insulating oxide or halide with moments into a metal.", "r²SCAN can give a metal moments that are too large, or that the real one lacks, and can choose the wrong order."], "caution": "The crystal's structure or ground state is in some doubt; see the notes after the results.", "values": {"band_gap_eV": 0.0, "gap_of_one_spin_eV": 3.87}, "structure": {"cell": {"a": 4.797, "b": 7.027, "c": 7.914, "alpha": 91, "beta": 92.28, "gamma": 106.51}, "sites": [["Na", "1a", 0, 0, 0], ["Ru", "1b", 0, 0, 0.5], ["Ru", "1e", 0.5, 0.5, 0], ["P", "2i", 0.0298, 0.6259, 0.7562], ["P", "2i", 0.3797, 0.7667, 0.3002], ["O", "2i", 0.1161, 0.8046, 0.6487], ["O", "2i", 0.1187, 0.3329, 0.0844], ["O", "2i", 0.1812, 0.9031, 0.2987], ["O", "2i", 0.1958, 0.5484, 0.3506], ["O", "2i", 0.2971, 0.5563, 0.7955], ["O", "2i", 0.3796, 0.1873, 0.5622], ["O", "2i", 0.4811, 0.7565, 0.12]], "relaxed_in": "r²SCAN", "starting_structure": "a calculated one from the Alexandria database"}, "ground_state": {"method": "r²SCAN", "program": "dft", "energy_above_hull_meV_per_atom": 0, "band_gap_eV": 0.0, "magnetic_order": "ferromagnetic"}, "notes_on_the_results": {"notes": ["The bands touch, cross or nearly do, so any gap is under 0.05 eV.", "The band edges aren't followed once the gap has closed, so how far the bands overlap or have crossed is unknown.", "It is a half-metal in HSE06: the majority spin has a gap of 3.87 eV, with the Fermi level about 1.4 eV above the gap's lower edge.", "In r²SCAN it is a half-metal too.", "The remaining notes are on the crystal's structure and ground state.", "The crystal's relaxation began in space group P1 with 21 atoms in the primitive cell, and ended within 0.03 Å of the higher symmetry of space group P-1.", "The ground state leaves out spin–orbit coupling, which is strong on Ru, and can change or remove the moments, and with them the order and any gap."]}, "run_times": {"this_property": ["HSE06 single point with band energies, 4 runs (21 atoms, 72 k-points, spin-polarised): from 2.9 min to 3.6 min (both of those: bands at 12 k-points) on 16 vCPUs (AMD EPYC), summing to 13 min.", "PBEsol+U single point, 6 runs (21 atoms, 12 k-points, spin-polarised): 28 to 66 s each on 4 vCPUs (Intel Xeon), summing to 4.8 min.", "PBEsol+U search for the lowest filling of the orbitals (21 atoms, 12 k-points, spin-polarised, light settings): 3.8 min on 4 vCPUs (Intel Xeon).", "PBEsol+U single point (21 atoms, 12 k-points, spin-polarised): 53 s on 4 vCPUs (Intel Xeon).", "Together these used 4.2 vCPU-hours."]}}